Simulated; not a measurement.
{"formula": "Cs3TbTm2Te6", "space_group": "C2/m", "property": "refractive index and optical absorption", "method": {"name": "r²SCAN+rVV10 by independent particles, moved to HSE06's gap, without excitons, local fields, phonons or spin–orbit coupling", "program": "our DFT code", "known_error": "We have no test with 4f electrons held in the core, and in our tests on 54 other crystals with direct gaps over 1.2 eV, it missed the refractive index measured below the gap by 3% on average."}, "notes": ["If p, d or f levels of Te form a band edge, spin–orbit coupling mixes them, which can brighten a weak or forbidden transition, though not one that parity forbids. The 4f electrons of Tb and Tm are held in the core, so every transition from or to them is missing, and the real crystal can absorb light below these onsets.", "The onsets share the error of HSE06's gap. In our tests on six semiconductors with 4f electrons in the core, HSE06's gap was narrower than the measured one, mostly an edge of absorption, by 0.35 eV on average and by up to 0.6.", "Coordinates of k are in the reciprocal axes of the conventional cell.", "The remaining notes are on the crystal's structure and ground state.", "Tb and Tm are calculated as trivalent, with their 4f electrons held in the core, so those moments and levels are left out. Their PAW files are pslibrary's, regenerated with an added f projector that was set by agreement with VASP.", "Tm's empty 4f level may really lie below the conduction band, and narrow the gap.", "The gap in r²SCAN+rVV10 is typically 20 to 30% too narrow, by our tests.", "With spin–orbit coupling a gap in r²SCAN+rVV10 is usually too narrow, so it needn't be nearer the real one than the gap without.", "The ground state's values with spin–orbit coupling are our DFT code's without it, plus the changes that VASP finds in r²SCAN, since our DFT code can't add it with our PAW files that hold 4f electrons in the core."], "caution": "Some of these results are doubtful; see the notes after them.", "values": {"refractive_index_at_long_wavelengths": 2.47, "electronic_permittivity": 6.1, "refractive_index_at_589_nm": 2.74, "refractive_index_at_589_nm_by_polarisation": {"perpendicular to the ab plane": 2.61, "along b": 2.8, "along a": 2.8}, "birefringence_at_long_wavelengths": 0.103, "birefringence_at_589_nm": 0.189, "abbe_number": null, "onset_of_direct_absorption_at_1_per_μm_eV": 2.85, "onset_above_band_gap_eV": 0.96, "onset_of_direct_absorption_at_10_per_μm_eV": 2.94, "direct_absorption_at_589_nm_per_μm": 0, "efficiency_of_an_ideal_solar_cell_0.5_μm_thick_by_direct_absorption_percent": 4.1}, "structure": {"cell": {"a": 7.733, "b": 13.393, "c": 9.215, "beta": 106.24}, "sites": [["Cs", "2a", 0, 0, 0], ["Cs", "4g", 0, 0.335, 0], ["Tb", "2d", 0, 0.5, 0.5], ["Tm", "4h", 0, 0.1668, 0.5], ["Te", "4i", 0.2257, 0, 0.6894], ["Te", "8j", 0.2321, 0.3313, 0.6901]], "relaxed_in": "r²SCAN+rVV10", "starting_structure": "a calculated one from the Alexandria database"}, "ground_state": {"method": "r²SCAN+rVV10", "program": "our DFT code", "energy_above_hull_meV_per_atom": 1, "magnetic_order_without_4f_moments": "none"}, "notes_on_the_results": {"notes": ["Every transition is moved up by 0.43 eV, which makes the least direct gap 2.57 eV, as in HSE06. The band gap in HSE06 is 1.90 eV, and without phonons nothing is absorbed between the two.", "The transition across r²SCAN+rVV10's least direct gap, at a point near k = (0.51, 0.3, −0.45), is forbidden or nearly so: its Kane energy 2|p|²/m is under 0.01 eV. The first transition at that point whose mean Kane energy is 1 eV or more lies 0.41 eV higher.", "The polarisations' onsets lie close together: their spread, from where one reaches 1 per μm to where all do, is 0.01 eV.", "Up to 10 eV, the mean ε₂, smoothed by 0.1 eV, has peaks of 9.9 at 3.3 eV, 8.5 at 5.4 eV and 8.6 at 6.4 eV.", "The mean index rises by 0.3202 from 656 to 486 nm, for an Abbe number of 5.4, which doesn't count, since the crystal absorbs at or near those wavelengths.", "Sunlight (AM1.5G) offers 17.0 mA/cm² above the band gap of 1.90 eV, of which a film 500 nm thick on a mirror, with no reflection at its front, absorbs 2.9 by direct transitions. With only the radiative loss of a perfect absorber with that gap, a film's efficiency would be 4.1%. With so indirect a gap a real film also absorbs with a phonon's help, as silicon does, and could be far more efficient.", "Spin–orbit coupling, which is left out, narrows the least direct gap by an estimated 0.19 eV, and may move the onsets by as much. A solar cell's efficiency could be far from this one.", "The remaining notes are on the crystal's structure and ground state.", "The ground state's band edges weren't searched for again with spin–orbit coupling, so its gap with that may be too wide."]}, "run_times": {"this_property": ["Our DFT code, HSE06 single point with band energies (12 atoms, 3×3×3 k-mesh, bands at 7 k-points): 4.6 min on 16 vCPUs (Intel Xeon).", "Our DFT code, r²SCAN+rVV10 single point with independent-particle optics (12 atoms, 45 k-points, 170 bands, k·p interpolation between the k-points): 4.2 min on 4 vCPUs (Intel Xeon).", "Our DFT code, r²SCAN+rVV10 single point with independent-particle optics (12 atoms, 45 k-points, 1 k-point for the optics, 41 empty bands): 91 s on 4 vCPUs (Intel Xeon).", "Together these used 96 vCPU-minutes."]}}